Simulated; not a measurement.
{"formula": "LuNbO4", "space_group": "C2/c", "property": "point defect", "of": {"defect": "Mg on Lu's site"}, "method": {"name": "HSE06 supercell at one k-point, with the atoms held where r²SCAN left them after a search in PBEsol, and corrected for its size", "program": "VASP 6.6.1, with our DFT code for the band gap and the permittivities, and pydefect 0.10.1 for the correction", "known_error": "Only two deep acceptors' levels were checked, which were 0.06 and 0.13 eV deeper than measured."}, "notes": ["Charges from +3 to −1 were calculated, in a supercell of 60 atoms whose images lie 9.7 Å apart. There, at one mean-value k-point, away from Γ, VASP relaxed 14 defect structures with PBEsol, and then, with r²SCAN, the best at each charge that the defect held. A relaxation stops, often at its first step in the second functional, once it is predicted to gain under 4 meV more in the first or 8 meV in the second, and that gain is counted. One that runs out of steps may have up to 50 meV left. The size correction (after Kumagai and Oba) uses a static permittivity of 14 to 30 by axis.", "This Mg has no valence electron left to give once the defect's charge is −1, so at +3 the further holes are on the host's atoms, some of which may have formed a new bond. Only the nearest neighbours are listed, so longer bonds may be left out.", "The remaining notes are on the crystal's structure and ground state.", "In a wide-gap oxide of Ti, V, Nb, Ta, Mo or W, the gap in r²SCAN is typically 0 to 15% below the measured edge of absorption, by our tests."], "caution": "Some of these results are doubtful; see the notes after them.", "structure": {"cell": {"a": 7.014, "b": 10.833, "c": 5.054, "beta": 132.17}, "sites": [["Lu", "4e", 0, 0.1282, 0.25], ["Nb", "4e", 0, 0.6097, 0.25], ["O", "8f", 0.1651, 0.2881, 0.6631], ["O", "8f", 0.2499, 0.0324, 0.793]], "relaxed_in": "r²SCAN", "starting_structure": "a calculated one from the Materials Project"}, "values": {"host_band_gap_eV": 5.23, "stable_charges": null, "transition_levels": [{"charges": "+3/+2", "above_valence_band_eV": 0.44, "below_conduction_band_eV": 4.79}, {"charges": "+2/-1", "above_valence_band_eV": null, "below_conduction_band_eV": null}]}, "ground_state": {"method": "r²SCAN", "program": "our DFT code", "energy_above_hull_meV_per_atom": 0, "magnetic_order": "none"}, "notes_on_the_results": {"notes": ["VASP then ran HSE06 on five of the defect's structures and on the perfect cell, with the atoms held. Those are the states that were stable in r²SCAN or might become so, and the hybrid hasn't tested any other charge. The valence-band top is the perfect cell's highest level, moved by r²SCAN's step from its k-point to the true top, and the gap of 5.2 eV is HSE06's by our DFT code.", "The study in r²SCAN has these doubts. The closed shell at a charge of +1 came out unstable beside a stable open one, from whose structure it wasn't started. So a lower form or spin of it may have been missed, and its energy and levels aren't settled. The hybrid ran only on its structures, so a level beside a charge of +1 isn't settled here either.", "As the Fermi level rises through the gap, the defect's charge seems to go from +3 to +2, then −1. (+3/+2) lies 0.44 eV above the valence-band top and 4.79 eV below the conduction-band bottom. (+2/−1) isn't settled, and came out 1.01 eV above the valence-band top and 4.22 eV below the conduction-band bottom. It takes more than one electron at once (negative U), and there the charge +1 lies 0.62 eV higher and 0 lies 0.45 eV higher.", "Counting from the valence-band top, the study from r²SCAN's energies, in the same gap, has (+3/+2) at 0.37 eV; (+2/−1) at 0.92 eV. Not all of that study's levels are settled.", "At a charge of −1, it has 8 O at 2.17 to 2.52 Å, where Lu had 8 O at 2.27 to 2.37 Å. At a charge of +2, with one unpaired electron and 90% of the atoms' spin on two O, it has 6 O at 2.01 to 2.33 Å, where Lu had 8 O at 2.27 to 2.37 Å (of which 2 O are now 2.58 to 2.88 Å away), and lies 0.5 Å off the site, and one O atom has moved 1.0 Å towards the defect's site. At a charge of +3, it has 6 O at 2.00 to 2.24 Å, where Lu had 8 O at 2.27 to 2.37 Å (of which 2 O are now 2.67 to 2.75 Å away), and lies 0.6 Å off the site, and one O atom has moved 1.4 Å towards the defect's site.", "At a charge of +2, HSE06 leaves a force of 1.9 eV/Å, net of any in the perfect cell, on an atom, so that state might gain up to some tenths of an eV by relaxing.", "In the study in r²SCAN, the last hole at a charge of +3 is bound hardly more deeply, if at all, than one that traps itself in the perfect crystal, which gains 0.30 eV with its self-interaction avoided. So it may belong or pass to the host, and that charge may not be stable. In such a compound of Nb, HSE06's gap may be too wide as well as too narrow, and the levels' depths err with it."]}, "run_times": {"this_property": ["Our DFT code, r²SCAN single point (12 atoms, 75 k-points): 7 s on 4 vCPUs (AMD EPYC).", "Our DFT code, HSE06 single point with band energies (12 atoms, 45 k-points, bands at 6 k-points): 54 s on 16 vCPUs (AMD EPYC).", "Our DFT code, r²SCAN single point with band energies (12 atoms, 128 k-points, bands at 4 k-points): 8 s on 4 vCPUs (AMD EPYC).", "Our DFT code, r²SCAN DFPT Γ-point phonons, permittivity and Born charges with their ground state (12 atoms, 75 k-points, further k-points of its own for the field's response): 22 s on 16 vCPUs (AMD EPYC).", "pydefect, finite-size charge corrections, 27 runs: 2 to 4 s each on 4 vCPUs, summing to 60 s.", "Its runs, timed or not, include those on the perfect crystal, and the semilocal search for the defect's structures."]}}